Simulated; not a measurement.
{"property": "formation energy and charge levels of a defect in a 2D semiconductor or insulator", "host": "monolayer MoSe₂ (2H)", "formula": "MoSe2", "defect": "Bi on a site of Se", "symbol": "Bi_Se", "series": ["Atoms on a site of Se, in monolayer MoSe₂, with what is put in changing", "Monolayers with Bi on the site of an anion, with the host changing"], "method": "Plane-wave PAW DFT in our DFT code, on a free-standing monolayer that repeats only in its plane, with no symmetry and no vibrations. r²SCAN+rVV10 made 61 rough relaxations in a cell of 48 sites at one k-point, from different sites, remade bonds, random moves and net spins, and from the lowest neutral shapes among 120 relaxations in the learned potential PET-MAD and in another. r²SCAN+rVV10 relaxed the lowest few at each charge in the main cell of 108 sites at Γ, and HSE06, which has no dispersion here, relaxed the lowest few of those, and each charge's shape at the next. r²SCAN+rVV10 also tried HSE06's lowest. rev-vdW-DF2 relaxed only r²SCAN+rVV10's lowest, or failing that HSE06's. Each of these three functionals has its own lattice, which is held. Forces were brought under 0.025 eV/Å. The charges from −2 to +2 were tried. The screened hybrid is a single point on HSE06's structure. It is r²SCAN with a share of exact exchange that follows the sheet's calculated screening, from 6% at short range to 100% at long range. Spin–orbit coupling is only in the values that name it, which are single points with any moment along the normal. Each listed charge's lowest state in the main cell was tested by our DFT code's search for lower electronic states. A charged cell is corrected to a lone defect by our own form of the dielectric-slab correction (after Komsa and others, Phys. Rev. X 4, 031044), with r²SCAN+rVV10's static polarisabilities and the far atoms' potentials.", "lab_check_and_known_error": "This kind missed its lab check for levels, sites and ionisation energies, and passed it for the type of doping. The levels were measured by tunnelling in Mo and W dichalcogenides on substrates, while these sheets are free, and are themselves uncertain by 0.1 to 0.35 eV. With spin–orbit shifts added, HSE06's one-electron levels missed 21 measured depths by 0.30 eV on average (14% of the gap, against a mark of 10%), mostly by being shallower, and ordered 87% of clearly different pairs rightly. Its charge transition levels missed 12 by 0.29 eV (15%), the screened hybrid's by 0.27 (14%), and both ordered only 55% rightly. HSE06 had the measured type of doping in 24 of 26 cases, and the site, shape or spin in 10 of 14, some of them measured on thicker crystals, and two hosts' ionisation energies missed by 3% on average. Before doubtful measurements were set aside those were 25 of 29, 10 of 15 and, for three hosts, 6%. No formation energy was checked against a measurement. In r²SCAN+rVV10, and mostly in Mo and W dichalcogenides, a cell about twice as large moved formation energies and levels by 0.02 eV on average (under 1% of the mean energy or gap), though a shallow carrier's can move by 0.2. In that functional VASP repeated 49 formation energies to 0.02 eV on average (0.7% of their mean size), and 99 levels to under 0.01 eV (0.3% of the gap). In 59 cases from across this kind, a search with three times the starts found an HSE06 state that was over 0.1 eV lower (4% of a typical gap) at 10 of 195 charges, by up to 0.85 eV, though at none in a Mo or W dichalcogenide.", "definitions": "A defect counts as named while its guests stay near their sites and no other atom leaves its own by most of a bond. Other defects of the same atoms, such as swaps, weren't searched in full. Charge transition levels are thermodynamic, between the lowest shapes and spins found at each charge, and include the weakly screened energy of charging a sheet in vacuum. Of the band gaps, only the screened hybrid's and G₀W₀'s have that energy too, so a level just beyond another method's edge (a negative depth) can be inside a free sheet's gap. The screened hybrid's depths can be a few tenths of an eV too large, as its gap is mostly wider than G₀W₀'s and lacks spin–orbit coupling. A substrate or a dielectric would narrow the gap, and make donors and acceptors shallower. A carrier spreads over the cell if its mean weight on the outer half of the atoms is over 60% of that on all. A charge that is only such a carrier isn't counted, and a method that doesn't hold a charge has no value for its levels. A defect that is positive at mid-gap acts as a donor, and one that is negative as an acceptor, while a neutral one may still be a deep trap. There two charges are given where a level lies within 0.1 eV, and a neutral defect's spread carrier counts as given up. The screening length is 2π times the in-plane polarisability. One-electron levels are Kohn–Sham eigenvalues above that method's valence band, aligned by the far atoms with no charge correction. They're among the ten bands on either side of the last filled one, less those that spread over the cell. Without spin or spin–orbit coupling each holds two electrons. HSE06's solid reservoirs have r²SCAN+rVV10's cells, which are scaled to its own minimum unless they hold layers, chains or molecules. In a limit that is rich in one of the host's elements, the monolayer sets the other's, and no further compound is considered. A method in which the monolayer is unstable against its elements has no such limits. Heights count from the bent sheet, and nearest atoms are in Å from the defect's middle, with z along the normal. Moments are Hirshfeld's. A small v is a vacancy.", "notes": ["Bi_Se(+1) ended with other moments in r²SCAN+rVV10 with spin–orbit coupling than it started with.", "At the charge +2, HSE06 didn't hold a further hole at the defect.", "At the charge -2, r²SCAN+rVV10 didn't hold a further electron at the defect.", "In HSE06 the charge +1 is stable over less than 0.15 eV, which is within the method's error."], "host_values": {"lattice_constants_Å": {"HSE06": [3.281], "r²SCAN+rVV10": [3.304], "rev-vdW-DF2": [3.304]}, "bonds_in_HSE06_Å": {"Mo–Se": [2.51]}, "band_gap_eV": {"HSE06": 1.98, "screened hybrid": 2.44, "r²SCAN+rVV10": 1.57, "rev-vdW-DF2": 1.49, "r²SCAN+rVV10 with spin–orbit coupling": 1.46, "G₀W₀ from r²SCAN, on HSE06's structure": 2.18}, "valence_band_from_the_vacuum_eV": {"HSE06": -5.72, "screened hybrid": -5.99, "r²SCAN+rVV10": -5.58, "rev-vdW-DF2": -5.53, "r²SCAN+rVV10 with spin–orbit coupling": -5.48}, "static_screening_length_in_r²SCAN+rVV10_Å": 49.5, "carriers_trapped_by_the_perfect_sheet": {"about": "In the same cells and methods, the sheet with no defect was searched for a pair of holes or of electrons that traps itself, from joined atoms and broken bonds, and in HSE06 for a single carrier, from a few distortions. A positive depth means that they are lower trapped than in the band, and a negative one that the state is metastable. No barrier to trapping was calculated, and none of this was checked against a measurement.", "states": [{"carriers": "an electron", "structure_in_HSE06": "No bond is made or broken. The largest moment is 0.53 μB, on Mo.", "transition": "(0/-1)", "below_the_conduction_band_eV": {"HSE06": -0.29, "screened hybrid": -0.07}}]}, "formation_energy_eV_per_formula_unit": {"HSE06": -2.31, "r²SCAN+rVV10": -2.05, "rev-vdW-DF2": -1.85}}, "formation_energy_when_neutral_eV": {"from solid Bi (R-3m) and solid Se (P3_121)": {"HSE06": 2.33, "r²SCAN+rVV10": 2.3, "rev-vdW-DF2": 2.17}, "on the two limits": "They are lower bounds, since a guest's own compounds with the host's elements may form first, which can raise them by several eV.", "Mo-rich, with Bi from solid Bi (R-3m)": {"HSE06": 1.18, "r²SCAN+rVV10": 1.28, "rev-vdW-DF2": 1.24}, "Se-rich, with Bi from solid Bi (R-3m)": {"HSE06": 2.33, "r²SCAN+rVV10": 2.3, "rev-vdW-DF2": 2.17}}, "charge_with_the_Fermi_level_at_mid_gap": {"HSE06": "-1", "screened hybrid": "0 or -1", "r²SCAN+rVV10": "-1", "rev-vdW-DF2": "-1"}, "charges_stable_within_the_gap": {"HSE06": [1, 0, -1], "screened hybrid": [1, 0, -1]}, "charge_transition_levels": [{"transition": "(+1/0)", "from_the_vacuum_eV": {"HSE06": -5.68, "screened hybrid": -5.67, "r²SCAN+rVV10": -5.7, "rev-vdW-DF2": -5.71, "r²SCAN+rVV10 with spin–orbit coupling": -5.69}, "above_the_valence_band_eV": {"HSE06": 0.04, "screened hybrid": 0.31, "r²SCAN+rVV10": -0.12, "rev-vdW-DF2": -0.17, "r²SCAN+rVV10 with spin–orbit coupling": -0.21}, "below_the_conduction_band_eV": {"HSE06": 1.94, "screened hybrid": 2.12, "r²SCAN+rVV10": 1.69, "rev-vdW-DF2": 1.67, "r²SCAN+rVV10 with spin–orbit coupling": 1.67}}, {"transition": "(0/-1)", "from_the_vacuum_eV": {"HSE06": -4.88, "screened hybrid": -4.86, "r²SCAN+rVV10": -4.9, "rev-vdW-DF2": -4.9, "r²SCAN+rVV10 with spin–orbit coupling": -4.82}, "above_the_valence_band_eV": {"HSE06": 0.84, "screened hybrid": 1.12, "r²SCAN+rVV10": 0.68, "rev-vdW-DF2": 0.63, "r²SCAN+rVV10 with spin–orbit coupling": 0.66}, "below_the_conduction_band_eV": {"HSE06": 1.14, "screened hybrid": 1.31, "r²SCAN+rVV10": 0.89, "rev-vdW-DF2": 0.86, "r²SCAN+rVV10 with spin–orbit coupling": 0.8}}], "agreement_of_the_methods": "HSE06, r²SCAN+rVV10 and rev-vdW-DF2 agree on the sign of the formation energy from the elements, and span 0.16 eV, or 7% of the largest. HSE06, screened hybrid, r²SCAN+rVV10 and rev-vdW-DF2 agree on its charge at mid-gap, though a level lies close to there. From the vacuum, the 4 functionals' (+1/0) levels span 0.04 eV, or 2% of HSE06's gap. From the vacuum, the 4 functionals' (0/-1) levels span 0.04 eV, or 2% of HSE06's gap.", "states": [{"charge": 1, "method": "HSE06", "net_spin_μB": 2, "structure": "One Bi lies 0.55 Å outwards from a site of Se, with 3 Mo at 2.90 Å.", "largest_moments_μB": ["Bi 0.36", "Mo 0.34", "Mo 0.34", "Mo 0.34"], "Bader_charges_e": ["Bi +0.40"], "one_electron_levels_in_the_gap_eV": {"HSE06": ["0.60 (×2): down, empty, 52% on Mo, 28% on Se, 20% on Bi"], "r²SCAN+rVV10 with spin–orbit coupling": ["0.15 (×2): empty"]}, "charge_correction_eV": 0.75, "nearest_atoms": ["Bi 0.00 0.00 2.18", "Mo 0.00 -1.86 -0.04", "Mo -1.61 0.93 -0.04", "Mo 1.61 0.93 -0.04", "Se -1.63 2.83 1.64", "Se 1.63 -2.82 1.64", "Se 3.26 0.00 1.64", "Se 1.63 2.83 1.64", "Se -3.26 0.00 1.64", "Se -1.64 -2.82 1.64", "Se 0.00 0.00 -1.70"], "next_states_found": [{"higher_by_eV": {"HSE06": 0.08}, "net_spin_μB": 0, "structure": "One Bi lies 0.55 Å outwards from a site of Se, with 3 Mo at 2.88 (×2) and 2.92 Å. Its moments are opposed (a broken-symmetry state), so this isn't a true gap between multiplets."}]}, {"charge": 0, "method": "HSE06", "net_spin_μB": 1, "structure": "One Bi lies 0.48 Å outwards from a site of Se, with 3 Mo at 2.84 and 2.87 (×2) Å.", "largest_moments_μB": ["Mo 0.39", "Mo 0.25", "Bi 0.17", "Mo -0.06"], "Bader_charges_e": ["Bi +0.27"], "one_electron_levels_in_the_gap_eV": {"HSE06": ["0.05: up, filled, 68% on Mo, 25% on Se, 7% on Bi", "0.12: down, filled, 61% on Mo, 27% on Se, 13% on Bi", "0.78: down, empty, 52% on Mo, 28% on Se, 20% on Bi"], "r²SCAN+rVV10 with spin–orbit coupling": ["0.02: filled", "0.08: filled", "0.39: empty"]}, "nearest_atoms": ["Bi 0.00 0.00 2.13", "Mo -1.68 0.88 -0.01", "Mo -0.06 -1.90 -0.02", "Mo 1.65 0.93 0.01", "Se 1.61 -2.82 1.65", "Se -1.65 2.79 1.65", "Se -0.01 -0.01 -1.63", "Se -1.68 -2.85 1.65", "Se 1.64 2.82 1.66", "Se -3.32 -0.04 1.66", "Se 3.29 -0.01 1.66"]}, {"charge": -1, "method": "HSE06", "net_spin_μB": 0, "structure": "One Bi lies 0.41 Å outwards from a site of Se, with 3 Mo at 2.82 Å.", "Bader_charges_e": ["Bi +0.14"], "one_electron_levels_in_the_gap_eV": {"HSE06": ["0.24 (×2): filled, 58% on Mo, 27% on Se, 15% on Bi"], "r²SCAN+rVV10 with spin–orbit coupling": ["0.13 (×2): filled", "0.34 (×2): filled"]}, "charge_correction_eV": 0.71, "nearest_atoms": ["Bi 0.00 0.00 2.08", "Mo 0.00 -1.93 0.02", "Mo -1.67 0.97 0.02", "Mo 1.67 0.96 0.02", "Se 0.00 0.00 -1.57", "Se -1.65 2.86 1.67", "Se 1.65 -2.85 1.67", "Se 3.30 0.00 1.67", "Se 1.65 2.86 1.67", "Se -3.30 0.00 1.67", "Se -1.65 -2.85 1.67"]}], "run_times": ["r²SCAN+rVV10 single point in our DFT code (48 atoms): 16 s on 4 vCPUs (AMD EPYC).", "r²SCAN+rVV10 rough relaxations of the search, up to eight in turn, in our DFT code, 15 runs (48 atoms): 42 to 1,950 s each on 4 vCPUs (AMD EPYC, Intel Xeon).", "relaxations with a learned potential, and not DFT (48 atoms): 8 s on one shared H100.", "relaxations with the learned potential PET-MAD, and not DFT (48 atoms): 40 s on 16 vCPUs (Intel Xeon).", "r²SCAN+rVV10 single point in our DFT code, 5 runs (108 atoms): 37 to 140 s each on 16 vCPUs (AMD EPYC).", "r²SCAN+rVV10 relaxation in our DFT code, 7 runs (108 atoms): 73 to 388 s each on 16 vCPUs (AMD EPYC, Intel Xeon).", "HSE06 single point in our DFT code (108 atoms): 18 s on one H200.", "HSE06 relaxation in our DFT code, 5 runs (108 atoms): 11 to 27 s each on one H200.", "HSE06 relaxation in our DFT code (108 atoms): 24 s on one H100.", "HSE06 search for a lower electronic state in our DFT code, 3 runs (108 atoms): 42 to 56 s each on one H200.", "r²SCAN+rVV10 search for a lower electronic state in our DFT code, 4 runs (108 atoms): 367 to 892 s each on 16 vCPUs (AMD EPYC, Intel Xeon).", "screened hybrid single point in our DFT code (108 atoms): 23 s on one H200.", "screened hybrid single point with a search for a lower electronic state in our DFT code, 3 runs (108 atoms): 42 to 119 s each on one H200.", "rev-vdW-DF2 single point in our DFT code (108 atoms): 30 s on 16 vCPUs (AMD EPYC).", "rev-vdW-DF2 relaxation with a search for a lower electronic state in our DFT code, 3 runs (108 atoms): 78 to 281 s each on 16 vCPUs (AMD EPYC).", "r²SCAN+rVV10 spin–orbit single point in our DFT code (108 atoms): 14 s on one H200.", "r²SCAN+rVV10 spin–orbit single point with a search for a lower electronic state in our DFT code, 3 runs (108 atoms): 20 to 111 s each on one H200."]}